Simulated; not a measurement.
{"formula": "C7H9Cl4Hg2NO", "space_group": "P-1", "property": "surface energy and band edges", "of": {"face": "(1 0 0)", "termination": "H, with Cl at 0.13 Å, O at 0.36 Å, H at 0.69 Å, Cl at 0.84 Å, C at 1.20 Å, H at 1.29 Å and HgC3H3 at 1.58 Å beneath it as cut"}, "method": {"name": "r²SCAN+rVV10 on a slab, with HSE06 for the band edges that are marked so", "program": "dft", "known_error": "In our tests on ten faces, ionisation energies were on average 0.4 eV off in HSE06 and 0.8 in r²SCAN, and up to 1.1 and 1.7 too low (MgO), and seven faces' affinities 0.3 and 0.4 eV off on average, and up to 0.9 and 1.2; the surface energy is untested."}, "notes": ["The band edges are the crystal's own, and leave out the face's states in the gap.", "Layers, chains or molecules can stay where the learned potential left them, with forces under the limit, so the outer atoms' moves are unsure.", "The slab is bare and stoichiometric. A learned potential (PET-OMat) chose its cut and starting positions, from which r²SCAN+rVV10 relaxed it, with its middle held. A reconstruction may have been missed.", "The values leave out spin–orbit coupling.", "The remaining notes are on the crystal's structure and ground state.", "The gap in r²SCAN+rVV10 is typically 20 to 30% too narrow, by our tests."], "caution": "Some of these results are doubtful; see the notes after them.", "structure": {"cell": {"a": 7.367, "b": 9.484, "c": 9.542, "alpha": 77.06, "beta": 78.83, "gamma": 87.79}, "sites": [["N", "2i", 0.2197, 0.1885, 0.0246], ["H", "2i", 0.0562, -0.0098, 0.3533], ["H", "2i", 0.0622, 0.1815, 0.2965], ["H", "2i", 0.1721, 0.8368, 0.1847], ["H", "2i", 0.2529, 0.8167, 0.9243], ["H", "2i", 0.2873, 0.2806, 0.8039], ["H", "2i", 0.3044, 0.0455, 0.7283], ["H", "2i", 0.279, 0.0979, 0.4628], ["H", "2i", 0.3885, 0.9812, 0.35], ["H", "2i", 0.5165, 0.7516, 0.6744], ["Hg", "2i", 0.2312, 0.5158, 0.5508], ["Hg", "2i", 0.2564, 0.3931, 0.0773], ["C", "2i", 0.1411, 0.0826, 0.2877], ["C", "2i", 0.1855, 0.0679, 0.1322], ["C", "2i", 0.1982, 0.9327, 0.0971], ["C", "2i", 0.2423, 0.9218, 0.9521], ["C", "2i", 0.2617, 0.1793, 0.8836], ["C", "2i", 0.2723, 0.0479, 0.8433], ["C", "2i", 0.3167, 0.0844, 0.3501], ["O", "2i", 0.4331, 0.2001, 0.2617], ["Cl", "2i", 0.0487, 0.307, 0.5583], ["Cl", "2i", 0.1394, 0.5649, 0.8192], ["Cl", "2i", 0.3667, 0.5805, 0.1622], ["Cl", "2i", 0.465, 0.7026, 0.4661]], "relaxed_in": "r²SCAN+rVV10", "starting_structure": "a measured one from the Crystallography Open Database", "slab": {"atoms": 144, "thickness_A": 21.7, "surface_cell": {"a": 9.48, "b": 9.54, "gamma": 77.1}}}, "values": {"surface_energy_J_per_m2": 0.19, "ionisation_energy_eV": 7.49, "electron_affinity_eV": 4.22, "ionisation_energy_hse06_eV": 8.01, "electron_affinity_hse06_eV": 3.88, "gap_at_face_eV": 3.1, "filled_surface_states_above_valence_top_eV": 0.18, "tensile_surface_stress_averaged_over_directions_N_per_m": 0.1, "outer_atoms_move_out_from_slab_middle_A": {"H": -1.08}}, "ground_state": {"method": "r²SCAN+rVV10", "program": "dft", "energy_above_hull_meV_per_atom": 179, "magnetic_order": "none"}, "notes_on_the_results": {"notes": ["Relaxing moves H atoms by up to 1.1 Å, so the values are of a face that has rearranged, and may no longer end as it was cut.", "The cut breaks only long contacts, 4.5 Hg–Cl (3.00 to 3.21 Å) and 2.3 H–Cl (2.24 Å) per nm², for the two new faces together.", "Another cut of this face gives 0.18 J/m²."]}, "run_times": {"this_property": ["The learned potential PET-OMat, first guess at the structure, which DFT may not use (48 atoms): 13 s on 4 vCPUs (Intel Xeon).", "The learned potential PET-OMat, screening and relaxations of candidate slabs, 4 runs: from 3.8 min (at most 128 atoms, 1 face) to 25 min (at most 128 atoms, 10 faces) on 16 vCPUs, summing to 42 min.", "r²SCAN+rVV10 relaxation in a fixed cell, 10 runs (cell with vacuum): from 92 s (96 atoms, 4 k-points, 18 steps) to 11 min (240 atoms, 4 k-points, 23 steps) on 16 vCPUs, summing to 36 min.", "r²SCAN+rVV10 single point, 18 runs: from 9 s (48 atoms, 20 k-points) to 91 s (240 atoms, 4 k-points, cell with vacuum) on 16 vCPUs, summing to 9.9 min.", "r²SCAN+rVV10 single point with band energies, 7 runs: from 8 s (48 atoms, 12 k-points, bands at 1 k-point) to 6.8 min (240 atoms, 4 k-points, bands at 14 k-points, cell with vacuum) on 16 vCPUs, summing to 13 min.", "HSE06 single point with band energies (48 atoms, 12 k-points, bands at 2 k-points): 69 s on 32 vCPUs (AMD EPYC).", "HSE06 single point, 5 runs (cell with vacuum): from 91 s to 2.7 min (both of those: 96 atoms, 4 k-points) on 16 vCPUs, summing to 9.7 min.", "Together these used 30 vCPU-hours.", "These runs were for 5 cuts of its faces together."]}}